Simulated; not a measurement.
{"formula": "Ti3Ni4Sb4", "space_group": "I-42m", "property": "electronic permittivity and Born charges", "method": {"name": "HSE06 perturbation theory, with the ions held, on the structure from r²SCAN", "program": "dft", "known_error": "In our tests of HSE06 on 19 crystals without moments, the electronic permittivity was typically 2% from the measured one, and at worst 35% too low."}, "notes": ["The indices and the reflectance, at normal incidence, hold well below the gap and above the vibrations, and the polarisability is by Clausius and Mossotti's relation. A single permittivity is a mean over directions, and the single index and the reflectance follow from the mean electronic permittivity. The principal indices are listed lowest first, and the birefringence is their spread.", "Tensors have x along a and y in the plane of a and b, and a Born tensor is that of the atom at its site's listed position, with a row for each direction of the field. An element's sites are numbered in the structure's order.", "The structure's stability wasn't tested in HSE06.", "The values leave out spin–orbit coupling."], "caution": "Some of these results are doubtful; see the notes after them.", "values": {"electronic_permittivity": 18.9, "refractive_index": 4.35, "principal_refractive_indices": [4.331, 4.358, 4.358], "birefringence": 0.027, "reflectance_below_the_gap": 0.392, "electronic_polarisability_Å3_per_formula_unit": 41.1, "electronic_permittivity_tensor": [[19.0, 0, 0], [0, 19.0, 0], [0, 0, 18.8]], "born_charges_e": [{"site": "Ti1", "mean": 2.88, "tensor": [[3.08, 0, 0], [0, 3.08, 0], [0, 0, 2.49]]}, {"site": "Ti2", "mean": 2.74, "tensor": [[2.69, 0.58, 0], [-0.58, 2.69, 0], [0, 0, 2.83]]}, {"site": "Ni", "mean": -3.35, "tensor": [[-3.35, 0.42, -0.17], [0.42, -3.35, -0.17], [-0.61, -0.61, -3.33]]}, {"site": "Sb1", "mean": 1.1, "tensor": [[1.45, 0, 0], [0, 0.89, 0], [0, 0, 0.97]]}, {"site": "Sb2", "mean": 1.41, "tensor": [[1.31, -0.08, 0], [-0.08, 1.31, 0], [0, 0, 1.61]]}]}, "structure": {"cell": {"a": 5.878, "c": 11.621}, "sites": [["Ti", "2a", 0, 0, 0], ["Ti", "4d", 0, 0.5, 0.25], ["Ni", "8i", 0.236, 0.236, 0.1295], ["Sb", "4c", 0, 0.5, 0], ["Sb", "4e", 0, 0, 0.2641]], "relaxed_in": "r²SCAN", "starting_structure": "a calculated one from the Open Quantum Materials Database"}, "ground_state": {"method": "r²SCAN", "program": "dft", "energy_above_hull_meV_per_atom": 0, "magnetic_order": "none"}, "notes_on_the_results": {"notes": ["Where the gap without exact exchange is narrow or closed, as it is here, HSE06's electronic permittivity can be far off.", "The remaining notes are on the crystal's structure and ground state.", "Without spin–orbit coupling, a narrow gap in r²SCAN of a compound of Sb, Te, Hg or Tl can be too wide as well as too narrow."]}, "run_times": {"this_property": ["HSE06 single point (11 atoms, 36 k-points): 28 s on 16 vCPUs (Intel Xeon).", "HSE06 DFPT permittivity and Born charges with their ground state (11 atoms, 36 k-points, further k-points of its own for the field's response): 3.5 min on 16 vCPUs (AMD EPYC).", "Together these used 63 vCPU-minutes."]}}